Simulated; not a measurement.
{"formula": "MnTiTe3", "space_group": "R-3", "property": "Bader charges", "method": {"name": "r²SCAN+rVV10, with Bader's analysis of the density", "program": "our DFT code", "known_error": "In our tests on over 100 crystals, our DFT code's and VASP's mean charges of an element differed by 0.01 e in the median, and by about 0.3 e at most, in perchlorates, where our DFT code's match a calculation with all the electrons."}, "notes": ["A Bader charge is not an oxidation state: in a salt it's usually smaller, and in an alloy it also counts how the atoms share the space.", "Our own script averages the atoms' charges, and gives any maximum of the density on a bond between two like atoms of a non-metal or metalloid to those atoms.", "Electrons between the atoms, as in an electride, count as an atom's unless the density has a maximum there.", "The values leave out spin–orbit coupling.", "The remaining notes are on the crystal's structure and ground state.", "r²SCAN+rVV10 can give a metal moments that are too large, or that the real one lacks, and can choose the wrong order."], "caution": "The crystal's structure or ground state is in some doubt; see the notes after the results.", "values": {"mean_charges_e": {"Mn": 0.96, "Ti": 1.5, "Te": -0.82}, "mean_basin_volumes_Å3": {"Mn": 13.2, "Ti": 11.1, "Te": 35.8}}, "structure": {"cell": {"a": 6.951, "c": 18.878}, "sites": [["Mn", "6c", 0, 0, 0.1602], ["Ti", "6c", 0, 0, 0.3315], ["Te", "18f", 0.0088, 0.3333, 0.2508]], "relaxed_in": "r²SCAN+rVV10", "starting_structure": "a calculated one from the Alexandria database"}, "ground_state": {"method": "r²SCAN+rVV10", "program": "our DFT code", "energy_above_hull_meV_per_atom": 66, "magnetic_order": "antiferromagnetic"}, "notes_on_the_results": {"notes": ["The remaining notes are on the crystal's structure and ground state.", "The Mn and Ti ions lie on a symmetry axis and, by a rough count from the net moment, may have their d level partly filled, and no run started from a Jahn–Teller distortion that alternates from ion to ion. So r²SCAN+rVV10 could have missed a gap that needs such a distortion, or an order of the orbitals or charges.", "The ground state's bands, in r²SCAN+rVV10, touch or overlap only slightly, and that functional can close a real gap.", "Spin–orbit coupling takes the ground state's density of states at the Fermi level from 0.09 to 0.28 per eV per atom."]}, "run_times": {"this_property": ["Our DFT code, r²SCAN+rVV10 single point with Bader charges (10 atoms, 7×7×7 k-mesh, spin-polarised): 58 s on 16 vCPUs (AMD EPYC)."]}}